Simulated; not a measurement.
{"formula": "Zn2SnO4", "space_group": "Cmmm", "property": "point defect", "of": {"defect": "Sb on Sn's site"}, "method": {"name": "DD-RSH-CAM supercell at one k-point, with the atoms held where r²SCAN left them after a search in PBEsol, and corrected for its size", "program": "VASP 6.6.1, with our DFT code for the band gap and the permittivities, and pydefect 0.10.1 for the correction", "known_error": "Seventeen donors' levels were 0.19 eV from measured ones on average, but the six deeper than 0.1 eV were 0.4 off and the worst 1.7."}, "notes": ["Charges from +1 to −1 were calculated, in a supercell of 63 atoms whose images lie 9.5 Å apart. There, at one mean-value k-point, away from Γ, VASP relaxed eleven defect structures with PBEsol, and then, with r²SCAN, the best at each charge that the defect held. A relaxation stops, often at its first step in the second functional, once it is predicted to gain under 4 meV more in the first or 8 meV in the second, and that gain is counted. One that runs out of steps may have up to 50 meV left. The size correction (after Kumagai and Oba) uses a static permittivity of 9 to 41 by axis.", "Only the nearest neighbours are listed, so longer bonds may be left out.", "The remaining notes are on the crystal's structure and ground state.", "The gap of an oxide of Zn, Cd, In or tetravalent Sn in r²SCAN is often half the real one."], "caution": "Some of these results are doubtful; see the notes after them.", "values": {"host_band_gap_eV": 3.71, "stable_charges": [1, 0], "transition_levels": [{"charges": "+1/0", "above_valence_band_eV": 3.7, "below_conduction_band_eV": 0.01, "kind": "shallow donor"}]}, "structure": {"cell": {"a": 5.701, "b": 8.912, "c": 3.222}, "sites": [["Zn", "4i", 0, 0.163, 0], ["Sn", "2c", 0.5, 0, 0.5], ["O", "4g", 0.2533, 0, 0], ["O", "4j", 0, 0.2759, 0.5]], "relaxed_in": "r²SCAN", "starting_structure": "a guess, made by putting other elements into another crystal's structure, and relaxing or resizing it with learned potentials"}, "ground_state": {"method": "r²SCAN", "program": "our DFT code", "energy_above_hull_meV_per_atom": 51, "magnetic_order": "none"}, "notes_on_the_results": {"notes": ["VASP then ran DD-RSH-CAM on two of the defect's structures and on the perfect cell, with the atoms held. Those are the states that were stable in r²SCAN or might become so, and the hybrid hasn't tested any other charge. The valence-band top is the perfect cell's highest level, moved by r²SCAN's step from its k-point to the true top, and the gap of 3.7 eV is DD-RSH-CAM's by our DFT code. These values leave out spin–orbit coupling, which hardly changes the ground state's gap. DD-RSH-CAM's share of exact exchange falls from 100% at short range to 23% at long range, which is the inverse of the crystal's electronic permittivity, and is half way between at 0.3 Å.", "As the Fermi level rises through the gap, the defect's charge goes from +1 to 0. (+1/0) is shallow: no deeper state of its electron was found, and a hydrogen-like model with a calculated band mass of 0.21 free-electron masses binds it by roughly 0.012 eV. No negative state was found to be stable in the gap.", "Counting from the valence-band top, the study from r²SCAN's energies, in HSE06's gap of 2.5 eV, has (+1/0) shallow, about 0.012 eV from the conduction-band bottom by a hydrogen-like model.", "At a charge of +1, it has 6 O at 1.94 to 2.05 Å, where Sn had 6 O at 2.00 to 2.14 Å.", "In DD-RSH-CAM some of the charge is in a band at a charge of 0, so that state is left out.", "At a charge of −1 the extra electrons spread widely from each of the search's usual starting structures that settled in PBEsol, whose conduction band lies too low. So four distorted starting structures were relaxed again at a k-point where that band lies 1.27 eV higher. The lowest structure that kept those electrons localised was relaxed in r²SCAN at the usual k-point, but gave no such state there. A DX centre isn't ruled out.", "These further numbers aren't settled. A state at a charge of 0 isn't counted, since some of the charge is in a band. If it is counted, then by DD-RSH-CAM's own states, at +1 and 0, (+1/0) lies 0.35 eV inside the conduction band. The energy of so spread an electron depends on the cell. At its one k-point, the perfect crystal's lowest empty level lies 0.98 eV above the conduction-band bottom, and the electron gains up to 0.46 eV by exchange with itself.", "A shallow level's depth isn't the hybrid's own, since the model takes its mass and permittivity from the study in r²SCAN. In our tests on nine oxides of Zn, Cd or main-group metals, DD-RSH-CAM's gap was always wider than the measured one, by 0.7 eV on average. So this gap may be too wide, and levels may lie nearer one edge or both than is given.", "The remaining notes are on the crystal's structure and ground state.", "Another structure of this formula, one from the Materials Project in space group Imma, lies 32 meV per atom below the crystal."]}, "run_times": {"this_property": ["Our DFT code, r²SCAN DFPT permittivity and Born charges with their ground state (7 atoms, 288 k-points, further k-points of its own for the field's response): 30 s on 16 vCPUs (AMD EPYC).", "Our DFT code, RPA@r²SCAN dielectric matrix at one q-point with its ground state (7 atoms, 9 k-points, 735 empty bands, 150 eV screening cutoff): 10 s on 4 vCPUs (AMD EPYC).", "Our DFT code, DD-RSH-CAM single point (7 atoms, 225 k-points): 27 s on 16 vCPUs (AMD EPYC).", "Our DFT code, DD-RSH-CAM's screened stand-in single point with band energies (7 atoms, 225 k-points, bands at 3 k-points): 54 s on 16 vCPUs (AMD EPYC).", "Our DFT code, r²SCAN single point (7 atoms, 120 k-points): 4 s on 4 vCPUs (AMD EPYC).", "Our DFT code, HSE06 single point with band energies (7 atoms, 225 k-points, bands at 3 k-points): 39 s on 16 vCPUs (AMD EPYC).", "Our DFT code, r²SCAN single point with band energies (7 atoms, 250 k-points, bands at 4 k-points): 6 s on 4 vCPUs (AMD EPYC).", "Our DFT code, r²SCAN DFPT Γ-point phonons, permittivity and Born charges with their ground state (7 atoms, 288 k-points, further k-points of its own for the field's response): 37 s on 16 vCPUs (AMD EPYC).", "pydefect, finite-size charge corrections, 13 runs: 2 to 3 s each on 4 vCPUs (AMD EPYC), summing to 36 s.", "Its runs, timed or not, include those on the perfect crystal, and the semilocal search for the defect's structures."]}}